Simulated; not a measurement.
{"formula": "Ba2GdInTe5", "space_group": "Cmc2_1", "property": "relaxed structure and ground state", "method": {"name": "revPBE", "program": "dft", "in_general": "The crystal is relaxed with density functional theory in a plane-wave PAW code, using revPBE, a GGA functional, with spin. DFT starts from a learned potential's guess (PET-MAD or PET-OMat) where that lies near the starting structure, and from the starting structure too where the guess goes far. A few collinear magnetic orders are tried wherever a moment survives, and the relaxation keeps the starting symmetry unless such an order lowers it. All this is at 0 K, for perfectly ordered crystals, without zero-point energy, spin–orbit coupling, a Hubbard U or long-range dispersion forces.", "caveats": ["Spin–orbit coupling, which is left out, may narrow this gap. In our tests on 257 tellurides, pooled over methods from PBE and r²SCAN to hybrids and G₀W₀, it took 0.2 eV off the gap in the median, and up to 0.6."]}, "values": {"volume_Å3_per_atom": 39.08, "density_g_per_cm3": 5.59, "formation_energy_eV_per_atom": -1.335, "band_gap_eV": 0.82, "least_direct_gap_eV": 0.82, "magnetic_order": "antiferromagnetic", "net_spin_moment_μB_per_formula_unit": 0.0, "largest_atomic_spin_moment_μB": 6.91}, "structure": {"cell": {"a": 4.637, "b": 20.969, "c": 14.469}, "sites": [["Ba", "4a", 0, 0.1208, 0], ["Ba", "4a", 0, 0.1281, 0.3642], ["Gd", "4a", 0, 0.2084, 0.6614], ["In", "4a", 0, 0.4403, 0.2465], ["Te", "4a", 0, 0.0515, 0.6294], ["Te", "4a", 0, 0.2923, 0.0171], ["Te", "4a", 0, 0.3097, 0.3149], ["Te", "4a", 0, 0.3538, 0.6793], ["Te", "4a", 0, 0.498, 0.9166]], "relaxed_in": "revPBE", "starting_structure": "a measured one from the Crystallography Open Database", "before_relaxation": {"space_group": "Cmc2_1", "cell": {"a": 4.501, "b": 20.064, "c": 14.078}, "sites": [["Ba", "4a", 0, 0.1191, 0], ["Ba", "4a", 0, 0.1308, 0.3674], ["Gd", "4a", 0, 0.2091, 0.6648], ["In", "4a", 0, 0.4442, 0.2483], ["Te", "4a", 0, 0.0499, 0.631], ["Te", "4a", 0, 0.292, 0.0218], ["Te", "4a", 0, 0.3097, 0.3166], ["Te", "4a", 0, 0.3562, 0.6818], ["Te", "4a", 0, 0.4959, 0.9207]]}}, "measured": ["The calculation began from the structure of COD 4330903 (Yin et al., Inorganic Chemistry, 2012, doi:10.1021/ic301655e)."], "notes_on_the_results": {"notes": ["Relaxed Ba₂GdInTe₅: space group Cmc2_1, 18 atoms in the primitive cell, 39.08 Å³ per atom, 5.59 g/cm³", "Neighbours: Ba1 and Ba2 have 8 Te at 3.52 to 4.16 Å. Gd has 6 Te at 3.06 to 3.32 Å [GdTe₆ octahedron, angles 84 to 96°]. In has 4 Te (1 at 2.78, 2 at 2.88 and 1 at 2.91 Å) [InTe₄, with angles of 98, 105, 107 and 120°]. Te1 has 2 In at 2.88 Å (107° apart), 1 Gd at 3.32 Å and 2 Ba at 4.07 and 4.16 Å. Te2 has 2 Gd at 3.12 Å (96° apart) and 3 Ba at 3.61 Å. Te3 has 1 In at 2.91 Å, 2 Gd at 3.23 Å and 3 Ba (2 at 3.83 and 1 at 3.87 Å). Te4 has 1 Gd at 3.06 Å and 4 Ba (2 at 3.52 and 2 at 3.56 Å). Te5 has 1 In at 2.78 Å and 4 Ba (2 at 3.60 and 2 at 3.67 Å).", "Formation energy: −1.335 eV per atom, from bcc Ba (space group Im-3m), ferromagnetic hcp Gd (space group P6_3/mmc), tetragonal In (space group I4/mmm) and trigonal Te (space group P3_121).", "Magnetism: antiferromagnetic, with no net moment. Spins are opposed in all of the Gd–Gd pairs at 4.64 Å. The spins form (110) layers 1.9 to 2.6 Å apart, two up and two down. The moments within atomic spheres, whose radii are about 0.4 of each atom's shortest bond and so grow with it, are Gd ±6.91 μB.", "This is the lowest state found from seven collinear starts. On the structure relaxed from parallel spins, rougher runs with fewer k-points give the states these energies in meV per Gd, by the share of Gd–Gd pairs that are opposed: this order (all at 4.64 Å, half at 7.79 Å and half at 10.74 Å), −2.2; none at 4.64 Å, all at 7.79 Å and none at 10.74 Å, −0.3; none at 4.64 Å, all at 7.79 Å and all at 10.74 Å, −0.3; none at 4.64 Å, half at 7.79 Å and all at 10.74 Å, −0.2; parallel, 0. With the full k-points, and relaxed only where that promised a gain, this state lies 2.1 meV per Gd below parallel spins. Relaxing this order promised next to no gain, so its structure is the one to which the parallel start relaxed. The list leaves out further states, from −0.2 up.", "Band gap (revPBE): 0.82 eV, direct. That is in the zone of the magnetic cell, which is twice as large as the crystal's primitive cell and folds its bands. Spin–orbit coupling, which is left out, may narrow this gap. In our tests on 257 tellurides, pooled over methods from PBE and r²SCAN to hybrids and G₀W₀, it took 0.2 eV off the gap in the median, and up to 0.6."]}, "run_times": {"this_calculation": ["The learned potential PET-OMat, first guess at the structure, which DFT may not use (18 atoms): 18 s on 4 vCPUs (AMD EPYC).", "revPBE single point, 7 runs (spin-polarised): from 23 s (18 atoms, 20 k-points, light settings) to 2.1 min (18 atoms, 24 k-points, light settings) on 4 vCPUs (AMD EPYC), summing to 5.5 min.", "revPBE single point, 4 runs (spin-polarised): from 15 s (36 atoms, 12 k-points, light settings) to 31 s (18 atoms, 80 k-points) on 16 vCPUs, summing to 95 s.", "revPBE relaxation, 4 runs (spin-polarised): from 42 s (18 atoms, 80 k-points, 2 steps) to 2.1 min (36 atoms, 40 k-points, 2 steps) on 16 vCPUs, summing to 4.8 min.", "revPBE single point with band energies, 2 runs (36 atoms, 40 k-points, spin-polarised): 1.9 min (bands at 5 k-points) and 7.5 min (bands at 68 k-points) on 16 vCPUs (Intel Xeon).", "Together these used 4.6 vCPU-hours."]}}